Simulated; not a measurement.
{"formula": "YTaO4", "space_group": "C2/c", "property": "point defect", "of": {"defect": "Y on Ta's site"}, "method": {"name": "HSE06 supercell at one k-point, with the atoms held where r²SCAN left them after a search in PBEsol, and corrected for its size", "program": "VASP 6.6.1, with our DFT code for the band gap and the permittivities, and pydefect 0.10.1 for the correction", "known_error": "This sort of defect wasn't checked systematically, but donors' levels deeper than 0.1 eV were 0.3 eV from measured ones on average, and anion vacancies' 0.5 eV; it binds localised holes less deeply than our study in r²SCAN, by up to 2 eV in the widest gaps."}, "notes": ["Charges from 0 to −2 were calculated, in a supercell of 60 atoms whose images lie 9.8 Å apart. There, at one mean-value k-point, away from Γ, VASP relaxed eight defect structures with PBEsol, and then, with r²SCAN, the best at each charge that the defect held. A relaxation stops, often at its first step in the second functional, once it is predicted to gain under 4 meV more in the first or 8 meV in the second, and that gain is counted. One that runs out of steps may have up to 50 meV left. The size correction (after Kumagai and Oba) uses a static permittivity of 13 to 29 by axis.", "VASP then ran HSE06 on four of the defect's structures and on the perfect cell, with the atoms held. Those are the states that were stable in r²SCAN or might become so, and the hybrid hasn't tested any other charge. The valence-band top is the perfect cell's highest level, moved by r²SCAN's step from its k-point to the true top, and the gap of 5.7 eV is HSE06's by our DFT code. These values leave out spin–orbit coupling, which hardly changes the ground state's gap.", "This Y has no valence electron left to give once the defect's charge is −2, so at 0 the further holes are on the host's atoms, some of which may have formed a new bond. Only the nearest neighbours are listed, so longer bonds may be left out.", "In such a compound of Ta, HSE06's gap may be too wide as well as too narrow, and the levels' depths err with it.", "The remaining notes are on the crystal's structure and ground state.", "In a wide-gap oxide of Ti, V, Nb, Ta, Mo or W, the gap in r²SCAN is typically 0 to 15% below the measured edge of absorption, by our tests."], "caution": "Some of these results are doubtful; see the notes after them.", "structure": {"cell": {"a": 6.99, "b": 10.966, "c": 5.06, "beta": 130.65}, "sites": [["Y", "4e", 0, 0.1314, 0.25], ["Ta", "4e", 0, 0.6018, 0.25], ["O", "8f", 0.1575, 0.2903, 0.6607], ["O", "8f", 0.2426, 0.4686, 0.2118]], "relaxed_in": "r²SCAN", "starting_structure": "a calculated one from the Materials Project"}, "values": {"host_band_gap_eV": 5.71, "stable_charges": [0, -1, -2], "further_charges_may_be_stable": true, "transition_levels": [{"charges": "0/-1", "above_valence_band_eV": 0.76, "below_conduction_band_eV": 4.96}, {"charges": "-1/-2", "above_valence_band_eV": 1.33, "below_conduction_band_eV": 4.39}]}, "ground_state": {"method": "r²SCAN", "program": "our DFT code", "energy_above_hull_meV_per_atom": 0, "magnetic_order": "none"}, "notes_on_the_results": {"notes": ["As the Fermi level rises through the gap, the defect's charge goes from 0 to −1, then −2. (0/−1) lies 0.76 eV above the valence-band top and 4.96 eV below the conduction-band bottom. (−1/−2) lies 1.33 eV above the valence-band top and 4.39 eV below the conduction-band bottom. No positive state was found to be stable in the gap.", "Counting from the valence-band top, the study from r²SCAN's energies, in the same gap, has (0/−1) unsettled at 0.24 eV; (−1/−2) at 1.60 eV. That study's energy at a charge of −1 isn't plain r²SCAN's, whose self-interaction tends to spread a carrier. The trapped hole's energy is taken from its orbital, as calculated in the same structure without that carrier.", "At a charge of −2, it has 6 O at 2.09 to 2.52 Å, where Ta had 6 O at 1.86 to 2.34 Å. At a charge of −1, with one unpaired electron and 74% of the atoms' spin on one O, it has 6 O at 2.08 to 2.52 Å, where Ta had 6 O at 1.86 to 2.34 Å. At a charge of 0, it has 6 O at 2.13 to 2.25 Å, where Ta had 6 O at 1.86 to 2.34 Å, and 2 O atoms have moved 1.0 Å off their sites.", "At a charge of 0, HSE06 leaves a force of 0.8 eV/Å, net of any in the perfect cell, on an atom, so that state might gain up to some tenths of an eV by relaxing. With self-interaction taken out, the study in r²SCAN traps a hole 1.60 eV from the valence-band top, at a charge of −1. Methods can differ by half an eV or more on such a carrier, even on one structure.", "No run was made at a positive charge, since the search stops where PBEsol shows no level of the defect's own for more holes, so such a state isn't ruled out.", "Another form of this crystal is 4 meV per atom lower, so this one may be unstable to a distortion that this supercell can't hold."]}, "run_times": {"this_property": ["Our DFT code, r²SCAN single point (12 atoms, 75 k-points): 8 s on 4 vCPUs (AMD EPYC).", "Our DFT code, HSE06 single point with band energies (12 atoms, 45 k-points, bands at 4 k-points): 39 s on 16 vCPUs (AMD EPYC).", "Our DFT code, r²SCAN single point with band energies (12 atoms, 147 k-points, bands at 4 k-points): 11 s on 4 vCPUs (AMD EPYC).", "Our DFT code, r²SCAN DFPT Γ-point phonons, permittivity and Born charges with their ground state (12 atoms, 75 k-points, further k-points of its own for the field's response): 18 s on 16 vCPUs (AMD EPYC).", "pydefect, finite-size charge corrections, 16 runs: 2 to 4 s each on 4 vCPUs (AMD EPYC), summing to 39 s.", "Its runs, timed or not, include those on the perfect crystal, and the semilocal search for the defect's structures."]}}